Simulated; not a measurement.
{"formula": "C5H17N2NaO11P2", "space_group": "P-1", "property": "orbital make-up of the electronic states", "method": {"name": "r²SCAN+rVV10, with Löwdin's projections of the states", "program": "our DFT code", "known_error": "In our tests on 61 crystals, our DFT code and VASP agreed within 0.05 eV on a centre and 1 point on a share nine times in ten, but another choice of orbitals often changes a share by 10 to 60% of itself, and typically moves a centre by 0.1 eV, or by 0.3 for an early metal's d and 0.7 for a metal's p."}, "notes": ["Our DFT code projects the states on free atoms' orbitals, made orthogonal by Löwdin's method, and our own script averages over energy, so counts and shares are approximate.", "A shell's centre is the mean energy of the middle 80% of its filled states, over all its element's atoms, and its marks are the means around their 10% and 90% points. Its count includes its share of the bonds, so a formally empty shell has one too.", "Energies are from the valence-band top, and states are counted down to −12 eV. A shell may have gaps between its marks, so its centre is a mean and needn't be a level. Weight in a distant band can pull a mark far out, and the centre too.", "The shares of the highest filled and the lowest empty state are means over any states that are degenerate with them. Those within 0.3 eV can differ, since a flatter band nearby can outweigh that state.", "The rest of the states lies in shells that aren't named, such as most elements' outer s, or in no orbital, as between the atoms. Most metals' empty p shells aren't projected on, so their neighbours' counts and shares take in part of that weight.", "The remaining notes are on the crystal's structure and ground state.", "The gap in r²SCAN+rVV10 is typically 20 to 30% too narrow, by our tests."], "caution": "Some of these results are doubtful; see the notes after them.", "structure": {"cell": {"a": 6.609, "b": 6.527, "c": 15.387, "alpha": 83.9, "beta": 83.36, "gamma": 85.95}, "sites": [["Na", "2i", 0.1524, 0.2886, 0.0542], ["C", "2i", 0.0599, 0.2057, 0.3987], ["C", "2i", 0.0844, 0.2378, 0.483], ["C", "2i", 0.2172, 0.1688, 0.3239], ["C", "2i", 0.2448, 0.7317, 0.5297], ["C", "2i", 0.3287, 0.3654, 0.2857], ["P", "2i", 0.1411, 0.5577, 0.2411], ["P", "2i", 0.4616, 0.7098, 0.7966], ["O", "2i", -0.0077, 0.0047, 0.1348], ["O", "2i", 0.019, 0.6539, 0.3166], ["O", "2i", 0.0241, 0.4493, 0.1823], ["O", "2i", 0.2076, 0.6409, 0.0039], ["O", "2i", 0.2704, 0.7291, 0.1821], ["O", "2i", 0.3221, 0.8684, 0.7489], ["O", "2i", 0.3288, 0.1428, 0.9303], ["O", "2i", 0.3477, 0.5041, 0.8203], ["O", "2i", 0.3763, 0.2366, 0.6489], ["O", "2i", 0.414, 0.4367, 0.3567], ["O", "2i", 0.46, 0.2236, 0.1232], ["N", "2i", 0.1059, 0.7234, 0.4746], ["N", "2i", 0.1472, 0.7757, 0.607], ["H", "2i", 0.1035, 0.0648, 0.8954], ["H", "2i", 0.1013, 0.9413, 0.8172], ["H", "2i", 0.1257, 0.6873, 0.41], ["H", "2i", 0.1512, 0.1035, 0.2721], ["H", "2i", 0.2187, 0.7978, 0.662], ["H", "2i", 0.1716, 0.85, 0.1666], ["H", "2i", 0.2191, 0.2368, 0.5163], ["H", "2i", 0.191, 0.5219, 0.8166], ["H", "2i", 0.2405, 0.6736, 0.0605], ["H", "2i", 0.2337, 0.2892, 0.6626], ["H", "2i", 0.3269, 0.6786, 0.9633], ["H", "2i", 0.3334, 0.0561, 0.3479], ["H", "2i", 0.3753, 0.2564, 0.8878], ["H", "2i", 0.3825, 0.1102, 0.6892], ["H", "2i", 0.4073, 0.7076, 0.515], ["H", "2i", 0.4177, 0.0222, 0.9153], ["H", "2i", 0.4881, 0.5649, 0.3391]], "relaxed_in": "r²SCAN+rVV10", "starting_structure": "a measured one from the Crystallography Open Database"}, "values": {"filled_shells": {"C 2p": {"electrons_per_atom": 2.8, "centre_eV": -5.09, "lower_mark_eV": -9.6, "upper_mark_eV": -0.5}, "P 3p": {"electrons_per_atom": 1.4, "centre_eV": -5.42, "lower_mark_eV": -9.4, "upper_mark_eV": -2.3}, "O 2p": {"electrons_per_atom": 5.0, "centre_eV": -3.38, "lower_mark_eV": -7.5, "upper_mark_eV": -1.1}, "N 2p": {"electrons_per_atom": 3.6, "centre_eV": -6.24, "lower_mark_eV": -11.0, "upper_mark_eV": -2.2}, "H 1s": {"electrons_per_atom": 0.5, "centre_eV": -6.73, "lower_mark_eV": -9.9, "upper_mark_eV": -3.9}}, "shares_within_0.3_eV_of_the_valence_band_top_percent": {"O 2p": 47, "C 2p": 43, "P 3p": 2, "H 1s": 2, "N 2p": 2, "the rest": 5}, "shares_within_0.3_eV_of_the_conduction_band_bottom_percent": {"C 2p": 53, "N 2p": 36, "H 1s": 2, "the rest": 9}, "shares_of_the_highest_filled_state_percent": {"O 2p": 63, "C 2p": 26, "P 3p": 3, "H 1s": 2, "the rest": 6}, "shares_of_the_lowest_empty_state_percent": {"C 2p": 53, "N 2p": 33, "H 1s": 3, "the rest": 11}}, "ground_state": {"method": "r²SCAN+rVV10", "program": "our DFT code", "energy_above_hull_meV_per_atom": 133, "magnetic_order": "none"}, "notes_on_the_results": {"notes": ["What a shell has below the lowest energy that is counted, as in the 2s bands of N, O and F, is left out, so its count can be short. That limit may run through a band here, so the marks and centres of N 2p may depend on it."]}, "run_times": {"this_property": ["Our DFT code, r²SCAN+rVV10 single point with density of states (76 atoms, 48 k-points, 324-point k-mesh for the density of states): 6.2 min on 16 vCPUs (Intel Xeon)."]}}